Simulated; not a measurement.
{"formula": "Ti4Nb3Pd", "space_group": "Pmmm", "property": "electric field gradients and quadrupole couplings", "method": {"name": "r²SCAN", "program": "our DFT code", "known_error": "In our tests on 74 crystals, none a known magnet or with a U, 83 quadrupole couplings lay typically 10% from the measured ones, but small ones can be far off, and in four salts with nearly degenerate d orbitals Fe's Mössbauer splittings were mostly 1.6 to 3 times too large."}, "notes": ["The gradients are for atoms at rest. Vzz is the tensor's principal value of largest size. A coupling is the size of eQVzz/h, for the isotope's tabulated quadrupole moment Q (Stone, IAEA, INDC(NDS)-0833, 2021). A site's number counts its element's sites in the structure's order.", "The gradient at Pd is what is left of large parts that cancel. In our repeats of gradients over 0.3 × 10²¹ V/m² that passed our other checks, our DFT code's and VASP's sizes differed by over a quarter at 3 of 36 sites of Pd and 12 of 55 of Pt.", "The gradients are those of the magnetic state, whose order, uneven filling of the orbitals or slight distortion can give a site a gradient or an asymmetry that the structure's symmetry forbids. Where it makes a site's atoms differ, the largest is given. An NQR line leaves out the hyperfine field of that order, which would split it."], "caution": "Some of these results are doubtful; see the notes after them.", "values": {"sites": {"Ti1": {"Vzz_1e21_V_per_m2": -0.54, "asymmetry": 0.6, "isotope": "49Ti", "quadrupole_coupling_size_MHz": 3.22, "highest_NQR_line_MHz": 0.663}, "Ti2": {"Vzz_1e21_V_per_m2": 1.71, "asymmetry": 1.0, "isotope": "49Ti", "quadrupole_coupling_size_MHz": 10.2, "highest_NQR_line_MHz": 1.95}, "Ti3": {"Vzz_1e21_V_per_m2": -0.57, "asymmetry": 0.59, "isotope": "49Ti", "quadrupole_coupling_size_MHz": 3.41, "highest_NQR_line_MHz": 0.704}, "Nb1": {"Vzz_1e21_V_per_m2": -4.73, "asymmetry": 0.35, "Vzz_axis": "along c", "isotope": "93Nb", "quadrupole_coupling_size_MHz": 36.6, "highest_NQR_line_MHz": 6.03}, "Nb2": {"Vzz_1e21_V_per_m2": -3.67, "asymmetry": 0.23, "Vzz_axis": "along a", "isotope": "93Nb", "quadrupole_coupling_size_MHz": 28.4, "highest_NQR_line_MHz": 4.72}, "Pd": {"Vzz_1e21_V_per_m2": 9.26, "asymmetry": 0.33, "isotope": "105Pd", "quadrupole_coupling_size_MHz": 148, "highest_NQR_line_MHz": 43.4}}}, "structure": {"cell": {"a": 3.25, "b": 4.544, "c": 9.152}, "sites": [["Ti", "1a", 0, 0, 0], ["Ti", "1c", 0, 0, 0.5], ["Ti", "2r", 0, 0.5, 0.2597], ["Nb", "1f", 0.5, 0.5, 0], ["Nb", "2s", 0.5, 0, 0.2509], ["Pd", "1h", 0.5, 0.5, 0.5]], "relaxed_in": "r²SCAN", "starting_structure": "a calculated one from the Alexandria database"}, "ground_state": {"method": "r²SCAN", "program": "our DFT code", "energy_above_hull_meV_per_atom": 66, "magnetic_order": "antiferromagnetic"}, "notes_on_the_results": {"notes": ["By Löwdin's projections, Nb1's d orbitals hold 4.50 electrons, and dxy + dx²−y² − (dxz + dyz)/2 − dz² is +0.02, with z along the axis of Vzz; Nb2's d orbitals hold 4.62 electrons, and dxy + dx²−y² − (dxz + dyz)/2 − dz² is −0.02, with z along the axis of Vzz. These counts move charge from anions to cations, so they compare only between sites with like neighbours, and to about 0.03 electron. A positive imbalance makes Vzz more positive, but uneven p orbitals, which aren't counted, often outweigh it.", "At Ti1, Ti2, Ti3 and Pd, a coarser mesh of k-points may change the gradient by up to a quarter, or by 0.04 × 10²¹ V/m² where it is small.", "Where the asymmetry is near 1, Vzz's sign and axis say little.", "The remaining notes are on the crystal's structure and ground state.", "DFT often gives a metal weak moments that the real one lacks, so this one's may not be real."]}, "run_times": {"this_property": ["Our DFT code, r²SCAN single point with electric field gradients, 2 runs (16 atoms, spin-polarised): 56 s (320 k-points) and 1.7 min (700 k-points) on 16 vCPUs (AMD EPYC).", "Our DFT code, r²SCAN single point (16 atoms, 320 k-points, spin-polarised): 56 s on 16 vCPUs (AMD EPYC).", "Together these used 57 vCPU-minutes."]}}